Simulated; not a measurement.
{"formula": "Zr3Pt4Si4", "space_group": "Immm", "property": "electric field gradients and quadrupole couplings", "method": {"name": "r²SCAN", "program": "dft", "known_error": "These runs use's own PAW data, which differ from the ground state's."}, "notes": ["The gradients are for atoms at rest. Vzz is the tensor's principal value of largest size. A coupling is the size of eQVzz/h, for the isotope's tabulated quadrupole moment Q (Stone, IAEA, INDC(NDS)-0833, 2021). A site's number counts its element's sites in the structure's order.", "Spin–orbit coupling is left out, which can move the gradients at and beside Pt. In our tests it moved some heavy elements' by next to nothing, and Bi's in Bi₂Se₃ by over half.", "We haven't compared a gradient at Pt with measurement, so the known error doesn't cover it."], "caution": "Some of these results are doubtful; see the notes after them.", "structure": {"cell": {"a": 4.026, "b": 6.802, "c": 13.052}, "sites": [["Zr", "2a", 0, 0, 0], ["Zr", "4j", 0.5, 0, 0.3796], ["Pt", "8l", 0, 0.2942, 0.3273], ["Si", "4h", 0, 0.1852, 0.5], ["Si", "4i", 0, 0, 0.2134]], "relaxed_in": "r²SCAN", "starting_structure": "a calculated one from the Alexandria database"}, "values": {"sites": {"Zr1": {"Vzz_1e21_V_per_m2": -4.78, "asymmetry": 0.51, "isotope": "91Zr", "quadrupole_coupling_size_MHz": 20.3, "highest_NQR_line_MHz": 5.83}, "Zr2": {"Vzz_1e21_V_per_m2": -3.46, "asymmetry": 0.58, "isotope": "91Zr", "quadrupole_coupling_size_MHz": 14.7, "highest_NQR_line_MHz": 4.18}, "Pt": {"Vzz_1e21_V_per_m2": -9.53, "asymmetry": 0.17, "Vzz_axis": "at 34° to its shortest bond (to Si)"}, "Si1": {"Vzz_1e21_V_per_m2": 3.11, "asymmetry": 0.69}, "Si2": {"Vzz_1e21_V_per_m2": -1.11, "asymmetry": 0.98}}}, "ground_state": {"method": "r²SCAN", "program": "dft", "energy_above_hull_meV_per_atom": 40, "magnetic_order": "none"}, "notes_on_the_results": {"notes": ["By Löwdin's projections in the DFT code, Pt's d orbitals hold 8.96 electrons, and dxy + dx²−y² − (dxz + dyz)/2 − dz² is +0.04, with z along the axis of Vzz. These counts move charge from anions to cations, so they compare only between sites with like neighbours, and to about 0.03 electron. A positive imbalance makes Vzz more positive, but uneven p orbitals, which aren't counted, often outweigh it.", "The gradient at Pt is what is left of large parts that cancel.", "At Zr1, Zr2, Si1 and Si2, a coarser mesh of k-points may change the gradient by up to a quarter, or by 0.04 × 10²¹ V/m² where it is small.", "Where the asymmetry is near 1, Vzz's sign and axis say little."]}, "run_times": {"this_property": ["r²SCAN single point with electric field gradients (11 atoms, 1,080 k-points): 71 s on 4 vCPUs (Intel Xeon).", "r²SCAN single point with electric field gradients on a coarser k-mesh as a check (11 atoms, 480 k-points): 36 s on 4 vCPUs (Intel Xeon).", "r²SCAN single point (11 atoms, 480 k-points): 34 s on 4 vCPUs (AMD EPYC).", "Together these used 9.4 vCPU-minutes."]}}